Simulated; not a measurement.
{"formula": "BaAg2GeS4", "space_group": "I-42m", "property": "surface energy and band edges", "of": {"face": "(0 0 1)", "termination": "half a plane of Ag, with 2 S at 0.77 Å beneath it as cut"}, "method": {"name": "r²SCAN on a slab, with HSE06 for the band edges that are marked so", "program": "dft", "known_error": "In our tests on ten faces, ionisation energies were on average 0.4 eV off in HSE06 and 0.8 in r²SCAN, and up to 1.1 and 1.7 too low (MgO), and seven faces' affinities 0.3 and 0.4 eV off on average, and up to 0.9 and 1.2; the surface energy is untested."}, "notes": ["The cut leaves half of one plane on each side, and a face that ends in a whole plane can have very different values.", "The cut breaks 8.6 Ag–S (2.60 Å) and 8.6 Ba–S (3.35 Å) bonds per nm², for the two new faces together.", "The slab is bare and stoichiometric. A learned potential (PET-OMat) chose its cut and starting positions, from which r²SCAN relaxed it, with its middle held. A reconstruction may have been missed.", "The remaining notes are on the crystal's structure and ground state.", "r²SCAN puts Cu's and Ag's filled d levels too high, so such a compound's gap is typically 0.6 to 1.1 eV too narrow, and can close."], "structure": {"cell": {"a": 6.827, "c": 8.137}, "sites": [["Ag", "4d", 0, 0.5, 0.25], ["Ba", "2a", 0, 0, 0], ["Ge", "2b", 0, 0, 0.5], ["S", "8i", 0.189, 0.189, 0.3447]], "relaxed_in": "r²SCAN", "starting_structure": "a measured one from the Crystallography Open Database", "slab": {"atoms": 40, "thickness_A": 20.3, "surface_cell": {"a": 6.83, "b": 6.83, "gamma": 90.0}}}, "values": {"surface_energy_J_per_m2": 0.35, "ionisation_energy_eV": 4.99, "electron_affinity_eV": 3.94, "ionisation_energy_hse06_eV": 5.41, "electron_affinity_hse06_eV": 3.74, "gap_at_face_eV": 1.05, "tensile_surface_stress_averaged_over_directions_N_per_m": 0.7, "outer_atoms_move_out_from_slab_middle_A": {"Ag": -0.82}}, "ground_state": {"method": "r²SCAN", "program": "dft", "energy_above_hull_meV_per_atom": 0, "magnetic_order": "none"}, "run_times": {"this_property": ["The learned potential PET-OMat, first guess at the structure, which DFT may not use (8 atoms): 10 s on 4 vCPUs (Intel Xeon).", "The learned potential PET-OMat, screening and relaxations of candidate slabs, 3 runs (at most 128 atoms): from 52 s (1 face) to 5.0 min (13 faces) on 16 vCPUs (AMD EPYC), summing to 7.1 min.", "r²SCAN relaxation in a fixed cell, 6 runs (cell with vacuum): from 21 s (24 atoms, 9 k-points, 5 steps) to 58 s (64 atoms, 6 k-points, 6 steps) on 16 vCPUs (AMD EPYC), summing to 3.5 min.", "r²SCAN single point, 8 runs: from 6 s (8 atoms, 54 k-points) to 52 s (40 atoms, 9 k-points, cell with vacuum) on 4 vCPUs (AMD EPYC), summing to 3.7 min.", "r²SCAN single point, 3 runs (cell with vacuum): from 19 s (48 atoms, 9 k-points) to 31 s (64 atoms, 6 k-points) on 16 vCPUs (AMD EPYC), summing to 70 s.", "r²SCAN single point with band energies, 3 runs (cell with vacuum): from 34 s (40 atoms, 9 k-points, bands at 16 k-points) to 96 s (64 atoms, 6 k-points, bands at 14 k-points) on 16 vCPUs (AMD EPYC), summing to 2.9 min.", "r²SCAN single point with band energies, 2 runs (8 atoms, bands at 1 k-point): 6 s (45 k-points) and 8 s (5×5×5 k-mesh) on 4 vCPUs (AMD EPYC).", "HSE06 single point with band energies (8 atoms, 5×5×5 k-mesh, bands at 3 k-points): 42 s on 16 vCPUs (AMD EPYC).", "HSE06 single point, 2 runs (4 k-points, cell with vacuum): 27 s (24 atoms) and 49 s (32 atoms) on 16 vCPUs (AMD EPYC).", "Together these used 4.7 vCPU-hours.", "These runs were for 3 cuts of its faces together."]}}